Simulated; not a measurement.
{"formula": "InUCl5", "space_group": "C2/c", "property": "refractive index and optical absorption", "method": {"name": "r²SCAN+U by independent particles, moved to HSE06's gap, without excitons, local fields, phonons or spin–orbit coupling", "program": "dft", "known_error": "We have no test on magnets, and in our tests on 54 other crystals with direct gaps over 1.2 eV, it missed the refractive index measured below the gap by 3% on average."}, "notes": ["In a magnet one shift for all transitions is crude, and those within an ion's own shell, which colour many such crystals, are missing. With uranium, spin–orbit coupling could lower the edge by anything from almost nothing to about 1.2 eV, and no value from this spectrum is corrected for that. If p, d or f levels of uranium form a band edge, spin–orbit coupling mixes them, which can brighten a weak or forbidden transition, though not one that parity forbids, and can shrink the spread between polarisations. r²SCAN+U misplaces the f levels of uranium, so the transitions from or to them are unreliable.", "Spin–orbit coupling, which is left out, splits a partly filled f shell, and may change the gap and this spectrum markedly.", "The onsets share the error of HSE06's gap. We have no test on such magnets, and in our tests on four magnetic dioxides of actinides HSE06 missed the measured gap by 0.3 eV on average.", "Coordinates of k are in the reciprocal axes of the conventional cell.", "The remaining notes are on the crystal's structure and ground state.", "The ground state's moments on uranium are the spins alone, without the orbital moments that spin–orbit coupling brings. The real moments on uranium, and their order, may be quite different, or they may vanish.", "In our tests on UO₂, CeO₂ and CeF₃, the gap in r²SCAN+U was about 1 to 3 eV too narrow (against the measured gaps in Chen and Kaltsoyannis, J. Phys. Chem. C 126, 11426, 2022; Lukens et al., Chemical Science, 2023; and Itoh et al., Journal of Luminescence, 2009).", "With spin–orbit coupling a gap in r²SCAN+U is usually too narrow, so it needn't be nearer the real one than the gap without.", "r²SCAN+U can choose the wrong magnetic order, or give one to a crystal that really has none."], "caution": "Some of these results are doubtful; see the notes after them.", "structure": {"cell": {"a": 11.321, "b": 8.924, "c": 10.492, "beta": 108.95}, "sites": [["In", "4e", 0, 0.4801, 0.25], ["U", "4a", 0, 0, 0], ["Cl", "4e", 0, 0.0894, 0.25], ["Cl", "8f", 0.0571, 0.2778, 0.5746], ["Cl", "8f", 0.2335, 0.0652, 0.0669]], "relaxed_in": "r²SCAN+U (U = 1 eV on uranium)", "starting_structure": "a calculated one from the Alexandria database"}, "values": {"refractive_index_at_long_wavelengths": 1.8, "electronic_permittivity": 3.26, "refractive_index_at_589_nm": 1.86, "refractive_index_at_589_nm_by_polarisation": {"at 9° from c": 1.8, "along b": 1.88, "nearly perpendicular to the bc plane": 1.91}, "birefringence_at_long_wavelengths": 0.092, "birefringence_at_589_nm": 0.113, "abbe_number": 17, "onset_of_direct_absorption_at_1_per_μm_eV": 3.28, "onset_above_band_gap_eV": 0.34, "onset_of_direct_absorption_at_10_per_μm_eV": 3.7, "direct_absorption_at_589_nm_per_μm": 0, "efficiency_of_an_ideal_solar_cell_0.5_μm_thick_by_direct_absorption_percent": 2.9}, "ground_state": {"method": "r²SCAN+U", "program": "dft", "energy_above_hull_meV_per_atom": 101, "magnetic_order": "antiferromagnetic", "kind_of_order_is_decided_in_this_method": false}, "notes_on_the_results": {"notes": ["Every transition is moved up by 1.17 eV, which makes the least direct gap 2.95 eV, as in HSE06. That is also its band gap.", "The transition across r²SCAN+U's least direct gap, at the zone-boundary point k = (0.5, 0.5, 0), is forbidden or nearly so: its Kane energy 2|p|²/m is under 0.01 eV. The first transition at that point whose mean Kane energy is 1 eV or more lies 2.58 eV higher.", "Direct absorption that is under 1 per μm, but can still matter in a thick piece, begins at the least direct gap of 2.95 eV.", "Some polarisation reaches 1 per μm at 2.98 eV, but from 3.06 to 3.26 eV none does, and only at 3.36 eV do they all. The first polarisation lies along b and the last at 38° from c, 90° apart. In between, the strongest absorption falls back to 0.05 per μm, at 3.20 eV.", "Up to 10 eV, the mean ε₂, smoothed by 0.1 eV, has peaks of 1.1 at 3.8 eV, 1.4 at 4.7 eV, 3.5 at 5.7 eV and 4.2 at 7.6 eV.", "Sunlight (AM1.5G) offers 2.2 mA/cm² above the band gap of 2.95 eV, of which a film 500 nm thick on a mirror, with no reflection at its front, absorbs 1.2. With only the radiative loss of a perfect absorber with that gap, a film's efficiency would be 2.9%.", "A weaker band lies below the main absorption, and the onset at 1 per μm may be either's.", "The remaining notes are on the crystal's structure and ground state.", "The magnetic order is undecided, since the lowest states are too close to rank with confidence.", "The gap depends on the order: in r²SCAN+U and on the same k-points, another state, with a net moment of 2.0 μB per formula unit, has a gap that is 0.15 eV narrower."]}, "run_times": {"this_property": ["HSE06 single point with band energies (14 atoms, 16 k-points, bands at 3 k-points, spin-polarised): 62 min on 16 vCPUs (Intel Xeon).", "HSE06 single point with band energies (14 atoms, 16 k-points, bands at 4 k-points, spin-polarised): 15 min on 32 vCPUs (Intel Xeon).", "PBEsol+U single point, 2 runs (14 atoms, 9 k-points, spin-polarised): 21 to 92 s each on 4 vCPUs (Intel Xeon).", "PBEsol+U single point (14 atoms, 9 k-points, spin-polarised): 46 s on 16 vCPUs (AMD EPYC).", "PBEsol+U search for the lowest filling of the orbitals (14 atoms, 9 k-points, spin-polarised, light settings): 7.5 min on 4 vCPUs (Intel Xeon).", "r²SCAN+U single point with independent-particle optics, 2 runs (14 atoms, 75 k-points, spin-polarised): 78 s (1 k-point for the optics, 53 empty bands) and 20 min (109 empty bands, k·p interpolation between the k-points) on 16 vCPUs.", "Together these used 31 vCPU-hours."]}}